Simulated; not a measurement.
{"series": "Responses to fields and strains: Fluorite oxides with 2 Ti on cation sites, in a cell of 32 formula units, as a (111) film at -2% strain", "what_changes": "the host", "about": "These values are gathered from the members' own records, and the series may have further members that aren't given here. A pair of members is compared in the methods that have both. The methods disagree on it if two put it in opposite orders, each by more than any stated margin, and it's otherwise too close to tell if one is within that margin. Signs are counted likewise. A percentage is null where the mean size is within the margin. Agreement between methods doesn't show that they're right.", "quantities": [{"quantity": "the polar phase's static permittivity normal to the film", "methods_and_checks": ["DFT, for one domain at 0 K, from structures that the learned potential PET-MAD proposed. Each functional has its own relaxations. Against measurements, the static permittivity of stress-free cells in r²SCAN+rVV10 had errors of −31 to +145% (8 values) in HfO2 and its alloys and −11 to +27% (6 values) in ZrO2 and its alloys."], "members": [{"member": "Hf0.5Zr0.5O2", "r²SCAN+rVV10": 24.8, "r²SCAN": 25.7, "PBEsol": 26.3, "LDA": 24.5}, {"member": "HfO2", "r²SCAN+rVV10": 23.0, "r²SCAN": 23.8, "PBEsol": 24.5, "LDA": 23.0}, {"member": "ZrO2", "r²SCAN+rVV10": 26.9, "r²SCAN": 27.9, "PBEsol": 28.2, "LDA": 26.2}], "agreement": {"margin": 0.3, "all methods": {"on_each_member's_sign": {"agree": 3, "disagree": 0}, "on_each_pair's_order": {"agree": 3, "disagree": 0}}, "r²SCAN against r²SCAN+rVV10": {"on_each_member's_sign": {"agree": 3, "disagree": 0}, "on_each_pair's_order": {"agree": 3, "disagree": 0}, "mean_difference": 0.9, "mean_absolute_difference_as_percent_of_the_mean_size": 3.6, "mean_absolute_difference_in_changes_between_members_as_percent_of_their_mean_size": 5.1}, "PBEsol against r²SCAN+rVV10": {"on_each_member's_sign": {"agree": 3, "disagree": 0}, "on_each_pair's_order": {"agree": 3, "disagree": 0}, "mean_difference": 1.43, "mean_absolute_difference_as_percent_of_the_mean_size": 5.8, "mean_absolute_difference_in_changes_between_members_as_percent_of_their_mean_size": 5.1}, "LDA against r²SCAN+rVV10": {"on_each_member's_sign": {"agree": 3, "disagree": 0}, "on_each_pair's_order": {"agree": 3, "disagree": 0}, "mean_difference": -0.333, "mean_absolute_difference_as_percent_of_the_mean_size": 1.3, "mean_absolute_difference_in_changes_between_members_as_percent_of_their_mean_size": 17.9}}}, {"quantity": "the polar phase's e33, in C/m²", "methods_and_checks": ["DFT, for one domain at 0 K, from structures that the learned potential PET-MAD proposed. Each functional has its own relaxations. Signs are for an axis along the polarisation, as counted from the fluorite structure. This quantity wasn't checked against measurements in HfO2 or ZrO2."], "members": [{"member": "Hf0.5Zr0.5O2", "r²SCAN+rVV10": -1.98, "r²SCAN": -1.79, "PBEsol": -1.86, "LDA": -2.11}, {"member": "HfO2", "r²SCAN+rVV10": -1.75, "r²SCAN": -1.57, "PBEsol": -1.66, "LDA": -1.87}, {"member": "ZrO2", "r²SCAN+rVV10": -2.28, "r²SCAN": -2.07, "PBEsol": -2.12, "LDA": -2.43}], "agreement": {"margin": 0.015, "all methods": {"on_each_member's_sign": {"agree": 3, "disagree": 0}, "on_each_pair's_order": {"agree": 3, "disagree": 0}}, "r²SCAN against r²SCAN+rVV10": {"on_each_member's_sign": {"agree": 3, "disagree": 0}, "on_each_pair's_order": {"agree": 3, "disagree": 0}, "mean_difference": 0.193, "mean_absolute_difference_as_percent_of_the_mean_size": 9.7, "mean_absolute_difference_in_changes_between_members_as_percent_of_their_mean_size": 5.7}, "PBEsol against r²SCAN+rVV10": {"on_each_member's_sign": {"agree": 3, "disagree": 0}, "on_each_pair's_order": {"agree": 3, "disagree": 0}, "mean_difference": 0.123, "mean_absolute_difference_as_percent_of_the_mean_size": 6.2, "mean_absolute_difference_in_changes_between_members_as_percent_of_their_mean_size": 13.2}, "LDA against r²SCAN+rVV10": {"on_each_member's_sign": {"agree": 3, "disagree": 0}, "on_each_pair's_order": {"agree": 3, "disagree": 0}, "mean_difference": -0.133, "mean_absolute_difference_as_percent_of_the_mean_size": 6.7, "mean_absolute_difference_in_changes_between_members_as_percent_of_their_mean_size": 5.7}}}, {"quantity": "the polar phase's d33 with its plane clamped, in pm/V", "methods_and_checks": ["DFT, for one domain at 0 K, from structures that the learned potential PET-MAD proposed. Each functional has its own relaxations. Signs are for an axis along the polarisation, as counted from the fluorite structure. This quantity wasn't checked against measurements in HfO2 or ZrO2."], "members": [{"member": "Hf0.5Zr0.5O2", "r²SCAN+rVV10": -2.69, "r²SCAN": -3.05, "PBEsol": -2.54, "LDA": -2.23}, {"member": "HfO2", "r²SCAN+rVV10": -2.01, "r²SCAN": -2.26, "PBEsol": -1.94, "LDA": -1.68}, {"member": "ZrO2", "r²SCAN+rVV10": -3.06, "r²SCAN": -3.44, "PBEsol": -2.84, "LDA": -2.54}], "agreement": {"margin": 0.05, "all methods": {"on_each_member's_sign": {"agree": 3, "disagree": 0}, "on_each_pair's_order": {"agree": 3, "disagree": 0}}, "r²SCAN against r²SCAN+rVV10": {"on_each_member's_sign": {"agree": 3, "disagree": 0}, "on_each_pair's_order": {"agree": 3, "disagree": 0}, "mean_difference": -0.33, "mean_absolute_difference_as_percent_of_the_mean_size": 12.8, "mean_absolute_difference_in_changes_between_members_as_percent_of_their_mean_size": 12.4}, "PBEsol against r²SCAN+rVV10": {"on_each_member's_sign": {"agree": 3, "disagree": 0}, "on_each_pair's_order": {"agree": 3, "disagree": 0}, "mean_difference": 0.147, "mean_absolute_difference_as_percent_of_the_mean_size": 5.7, "mean_absolute_difference_in_changes_between_members_as_percent_of_their_mean_size": 14.3}, "LDA against r²SCAN+rVV10": {"on_each_member's_sign": {"agree": 3, "disagree": 0}, "on_each_pair's_order": {"agree": 3, "disagree": 0}, "mean_difference": 0.437, "mean_absolute_difference_as_percent_of_the_mean_size": 16.9, "mean_absolute_difference_in_changes_between_members_as_percent_of_their_mean_size": 18.1}}}, {"quantity": "the tetragonal phase's static permittivity normal to the film, with its fourfold axis at about 55° to the film's normal", "methods_and_checks": ["DFT, for one domain at 0 K, from structures that the learned potential PET-MAD proposed. Each functional has its own relaxations. Against measurements, the static permittivity of stress-free cells in r²SCAN+rVV10 had errors of −31 to +145% (8 values) in HfO2 and its alloys and −11 to +27% (6 values) in ZrO2 and its alloys."], "members": [{"member": "Hf0.5Zr0.5O2", "note": "In every method the tetragonal cell has distorted with the cell's own period, and only 3 to 33% of the Hf and Zr that could have eight bonds keep them. That can halve its permittivity.", "r²SCAN+rVV10": 23.3, "r²SCAN": 22.4, "PBEsol": 24.3, "LDA": 26.4}, {"member": "HfO2", "note": "In every method the tetragonal cell has distorted with the cell's own period, and only 0 to 3% of the Hf and Zr that could have eight bonds keep them. That can halve its permittivity.", "r²SCAN+rVV10": 17.6, "r²SCAN": 18.1, "PBEsol": 18.2, "LDA": 17.7}, {"member": "ZrO2", "note": "Its own record lists a doubt. The tetragonal phase's ions don't respond linearly to fields of ±1 MV/cm in r²SCAN+rVV10, so its linear values may hold only for much smaller ones.", "r²SCAN+rVV10": 53.5, "r²SCAN": 53.2, "PBEsol": 57.4, "LDA": 50.1}], "agreement": {"margin": 0.5, "all methods": {"on_each_member's_sign": {"agree": 3, "disagree": 0}, "on_each_pair's_order": {"agree": 3, "disagree": 0}}, "r²SCAN against r²SCAN+rVV10": {"on_each_member's_sign": {"agree": 3, "disagree": 0}, "on_each_pair's_order": {"agree": 3, "disagree": 0}, "mean_difference": -0.233, "mean_absolute_difference_as_percent_of_the_mean_size": 1.8, "mean_absolute_difference_in_changes_between_members_as_percent_of_their_mean_size": 3.9}, "PBEsol against r²SCAN+rVV10": {"on_each_member's_sign": {"agree": 3, "disagree": 0}, "on_each_pair's_order": {"agree": 3, "disagree": 0}, "mean_difference": 1.83, "mean_absolute_difference_as_percent_of_the_mean_size": 5.8, "mean_absolute_difference_in_changes_between_members_as_percent_of_their_mean_size": 9.2}, "LDA against r²SCAN+rVV10": {"on_each_member's_sign": {"agree": 3, "disagree": 0}, "on_each_pair's_order": {"agree": 3, "disagree": 0}, "mean_difference": -0.0667, "mean_absolute_difference_as_percent_of_the_mean_size": 7.0, "mean_absolute_difference_in_changes_between_members_as_percent_of_their_mean_size": 18.1}}}, {"quantity": "the monoclinic phase's static permittivity normal to the film, with its long axis (when stress-free) at about 55° to the film's normal, its twofold axis at about 55° to the film's normal and the normal within its acute angle", "methods_and_checks": ["DFT, for one domain at 0 K, from structures that the learned potential PET-MAD proposed. Each functional has its own relaxations. Against measurements, the static permittivity of stress-free cells in r²SCAN+rVV10 had errors of −31 to +145% (8 values) in HfO2 and its alloys and −11 to +27% (6 values) in ZrO2 and its alloys."], "members": [{"member": "Hf0.5Zr0.5O2", "note": "In every method the monoclinic cell lies 33 to 38% of the way from the pure phase to the tetragonal phase, so its permittivity can be far from an undistorted one's.", "r²SCAN+rVV10": 20.7, "r²SCAN": 20.9, "PBEsol": 21.7, "LDA": 22.1}, {"member": "HfO2", "note": "In every method the monoclinic cell lies 28 to 32% of the way from the pure phase to the tetragonal phase, so its permittivity can be far from an undistorted one's.", "r²SCAN+rVV10": 19.9, "r²SCAN": 20.1, "PBEsol": 21.0, "LDA": 21.2}, {"member": "ZrO2", "note": "In every method the monoclinic cell lies 37 to 44% of the way from the pure phase to the tetragonal phase, so its permittivity can be far from an undistorted one's.", "r²SCAN+rVV10": 21.4, "r²SCAN": 21.5, "PBEsol": 22.3}], "agreement": {"margin": 0.2, "all methods": {"on_each_member's_sign": {"agree": 3, "disagree": 0}, "on_each_pair's_order": {"agree": 3, "disagree": 0}}, "r²SCAN against r²SCAN+rVV10": {"on_each_member's_sign": {"agree": 3, "disagree": 0}, "on_each_pair's_order": {"agree": 3, "disagree": 0}, "mean_difference": 0.167, "mean_absolute_difference_as_percent_of_the_mean_size": 0.8, "mean_absolute_difference_in_changes_between_members_as_percent_of_their_mean_size": 6.7}, "PBEsol against r²SCAN+rVV10": {"on_each_member's_sign": {"agree": 3, "disagree": 0}, "on_each_pair's_order": {"agree": 3, "disagree": 0}, "mean_difference": 1.0, "mean_absolute_difference_as_percent_of_the_mean_size": 4.8, "mean_absolute_difference_in_changes_between_members_as_percent_of_their_mean_size": 13.3}, "LDA against r²SCAN+rVV10": {"on_each_member's_sign": {"agree": 2, "disagree": 0}, "on_each_pair's_order": {"agree": 1, "disagree": 0}, "mean_difference": 1.35, "mean_absolute_difference_as_percent_of_the_mean_size": 6.7, "mean_absolute_difference_in_changes_between_members_as_percent_of_their_mean_size": 12.5}}}]}